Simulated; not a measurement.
{"formula": "AgMnO3", "space_group": "Im-3", "property": "orbital make-up of the electronic states", "method": {"name": "r²SCAN+U (U = 1.7 eV on Mn), with Löwdin's projections of the states", "program": "our DFT code", "known_error": "In our tests on eleven compounds of Cr to Ni, VASP's U, which acts on other orbitals than our DFT code's, gave the d states 1 to 9 points more of the valence edge, in one made the lowest empty state another band's, and moved the d states' centre up by up to 0.4 eV and the anion's p down by up to 0.6 in the five where those were compared, while another choice of orbitals often changes a share by 10 to 60% of itself."}, "notes": ["Our DFT code projects the states on free atoms' orbitals, made orthogonal by Löwdin's method, and our own script averages over energy, so counts and shares are approximate.", "A shell's centre is the mean energy of the middle 80% of its filled states, over all its element's atoms, and its marks are the means around their 10% and 90% points. Its count includes its share of the bonds, so a formally empty shell has one too.", "What a shell has below the lowest energy that is counted, as in the 2s bands of N, O and F, is left out, so its count can be short.", "Energies are from the Fermi level, and states are counted down to −12 eV. A shell may have gaps between its marks, so its centre is a mean and needn't be a level. Weight in a distant band can pull a mark far out, and the centre too.", "The U lowers the filled states of the shell that it acts on and raises the empty ones, so these figures depend on its size.", "Densities of states are of both spins, and are converged to about 5%, except beside narrow peaks and in dips. Those at the Fermi level are averaged over about 0.1 eV, so beside a steep edge they take in its tail.", "The rest of the states lies in shells that aren't named, such as most elements' outer s, or in no orbital, as between the atoms. Most metals' empty p shells aren't projected on, so their neighbours' counts and shares take in part of that weight.", "The remaining notes are on the crystal's structure and ground state.", "r²SCAN+U can choose the wrong magnetic order, or give one to a crystal that really has none."], "caution": "The crystal's structure or ground state is in some doubt; see the notes after the results.", "structure": {"cell": {"a": 7.454}, "sites": [["Ag", "2a", 0, 0, 0], ["Ag", "6b", 0, 0.5, 0.5], ["Mn", "8c", 0.25, 0.25, 0.25], ["O", "24g", 0, 0.1867, 0.3031]], "relaxed_in": "r²SCAN+U (U = 1.7 eV on Mn)", "starting_structure": "a calculated one from the Open Quantum Materials Database"}, "values": {"filled_shells": {"Ag 4d": {"electrons_per_atom": 9.3, "centre_eV": -3.76, "lower_mark_eV": -6.6, "upper_mark_eV": -0.8}, "Mn 3d": {"electrons_per_atom": 4.8, "centre_eV": -4.49, "lower_mark_eV": -6.7, "upper_mark_eV": -1.6}, "O 2p": {"electrons_per_atom": 5.0, "centre_eV": -3.83, "lower_mark_eV": -6.6, "upper_mark_eV": -1.1}}, "states_at_the_fermi_level_per_eV_per_atom": 0.19, "mean_states_per_eV_per_atom_in_ranges_from_the_fermi_level": {"−1.5 to 0 eV": 0.56, "−0.3 to 0 eV": 0.28, "0 to 0.3 eV": 0.17, "0 to 1.5 eV": 0.28}, "shares_at_the_fermi_level_percent": {"O 2p": 42, "Mn 3d": 41, "Ag 4d": 10, "the rest": 8}, "states_at_the_fermi_level_per_eV_per_atom_of_its_element": {"Ag 4d": 0.089, "Mn 3d": 0.39, "O 2p": 0.13}}, "ground_state": {"method": "r²SCAN+U", "program": "our DFT code", "energy_above_hull_meV_per_atom": 66, "magnetic_order": "ferromagnetic"}, "notes_on_the_results": {"notes": ["Within 1.5 eV of the Fermi level the density of states, per eV and atom and averaged over about 0.1 eV, is highest (1.14) at −0.65 eV. It stays above half of that from −0.88 to −0.43 eV. Within 1.5 eV of the Fermi level it is lowest (0.16) at +0.10 eV.", "The remaining notes are on the crystal's structure and ground state.", "Another structure of this formula, one from the Materials Project in space group R-3, lies 9 meV per atom below the crystal.", "The electrons with a U may settle in several states, and this is the lowest that a search found in this cell.", "The crystal comes out as a metal with its U, which suits insulators: a U favours moments, and an order of charges or orbitals that would open a gap can be missed."]}, "run_times": {"this_property": ["Our DFT code, r²SCAN+U single point with density of states (20 atoms, 7×7×7 k-mesh, 13×13×13 k-mesh for the density of states, spin-polarised): 47 s on 16 vCPUs (AMD EPYC)."]}}